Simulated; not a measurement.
{"formula": "Zr5Sn3Sb", "space_group": "P6_3/mcm", "property": "electric field gradients and quadrupole couplings", "method": {"name": "r²SCAN", "program": "dft", "known_error": "In our tests on 74 crystals, 83 quadrupole couplings of various elements lay typically 10% from the measured ones, and within 25% four times in five, though small ones can be far off."}, "notes": ["The gradients are for atoms at rest. Vzz is the tensor's principal value of largest size. A coupling is the size of eQVzz/h, for the isotope's tabulated quadrupole moment Q (Stone, IAEA, INDC(NDS)-0833, 2021). A site's number counts its element's sites in the structure's order.", "Spin–orbit coupling is left out, which can move the gradients at and beside Sn and Sb. In our tests it moved some heavy elements' by next to nothing, and Bi's in Bi₂Se₃ by over half."], "caution": "Some of these results are doubtful; see the notes after them.", "structure": {"cell": {"a": 8.81, "c": 5.999}, "sites": [["Zr", "4d", "1/3", "2/3", 0], ["Zr", "6g", 0.2789, 0, 0.25], ["Sn", "6g", 0.6104, 0, 0.25], ["Sb", "2b", 0, 0, 0]], "relaxed_in": "r²SCAN", "starting_structure": "a guess, made by putting other elements into another crystal's structure, and relaxing or resizing it with learned potentials"}, "values": {"sites": {"Zr1": {"Vzz_1e21_V_per_m2": -1.13, "asymmetry": 0.0, "isotope": "91Zr", "quadrupole_coupling_size_MHz": 4.8, "highest_NQR_line_MHz": 1.44}, "Zr2": {"Vzz_1e21_V_per_m2": 2.59, "asymmetry": 0.12, "isotope": "91Zr", "quadrupole_coupling_size_MHz": 11.0, "highest_NQR_line_MHz": 3.3}, "Sn": {"Vzz_1e21_V_per_m2": 7.45, "asymmetry": 0.85}, "Sb": {"Vzz_1e21_V_per_m2": 24.4, "asymmetry": 0.0, "Vzz_axis": "along c (towards a neighbouring Sb)", "isotope": "121Sb", "quadrupole_coupling_size_MHz": 320, "highest_NQR_line_MHz": 96.0}}}, "ground_state": {"method": "r²SCAN", "program": "dft", "energy_above_hull_meV_per_atom": 11, "magnetic_order": "none"}, "notes_on_the_results": {"notes": ["By Löwdin's projections, Sb's p orbital along the axis of Vzz holds 1.04 electrons, and the two across it 1.26 each on average. These counts move charge from anions to cations, so they compare only between sites with like neighbours, and to about 0.03 electron. In our tests such counts followed large changes of a gradient, but not always those of about 10%.", "At Zr1, Zr2 and Sn, a coarser mesh of k-points may change the gradient by up to a quarter, or by 0.04 × 10²¹ V/m² where it is small.", "Where the asymmetry is near 1, Vzz's sign and axis say little.", "The remaining notes are on the crystal's structure and ground state.", "The crystal lies 11 meV per atom above another structure of this formula, one from our own calculations in space group Cmcm."]}, "run_times": {"this_property": ["r²SCAN single point with electric field gradients, 2 runs (18 atoms): 11 s (324 k-points) and 21 s (704 k-points) on 16 vCPUs (AMD EPYC).", "r²SCAN single point (18 atoms, 324 k-points): 20 s on 16 vCPUs (AMD EPYC).", "Together these used 14 vCPU-minutes."]}}